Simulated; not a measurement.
{"material": "Cr₃Ir on ZnO(10-10)", "family": "contacts to zinc oxide and gallium oxide", "design": {"semiconductor": "ZnO", "face": "(10-10)", "contact": "Cr3Ir"}, "method": "Our DFT code. The contact is strained by up to 7% to fit the semiconductor's face, in up to eight orientations. For each, the learned potential PET-MAD searches where the two crystals end and how their outer atoms lie. Cells are ranked by its interface energy plus its energy for straining 1 nm of the contact. The lowest four, of those within 0.4 J/m² of the lowest, are relaxed in r²SCAN with PAW at 480 eV. Each alternates semiconductor and contact, with no vacuum and two interfaces, which are searched separately. Unless the face is polar, its barrier is the mean of the two. The electrostatic potential in the semiconductor's middle places the bulk's HSE06 band edges against r²SCAN's Fermi level, and the result is the mean over the cells. A cell's k-mesh is shifted to leave out the zone's centre and its other high-symmetry points, so that r²SCAN's narrow gap holds the Fermi level back less. VASP supplied the edges' small steps from the k-mesh to the true extrema, and the valence edge's rise by spin–orbit coupling.", "check_against_measurements": {"summary": "This method failed its comparison with measurements on such contacts. Against published electron barriers of 28 contacts on ZnO and β-Ga₂O₃, it was 0.57 eV off (root mean square), and 0.28 eV too low on average. The difference between two contacts was 0.75 eV off, which is worse than the 0.25 eV of predicting none, as it makes barriers vary with the metal far more than measured ones do. Compounds and interface energies are unchecked. That comparison came before the search was made to favour stoichiometric faces, and a rerun of most of its cases was still worse than predicting none. The calculated gaps of ZnO and β-Ga₂O₃ are only 2.50 and 4.19 eV, against a measured 3.35 (as quoted in Allen's thesis, University of Canterbury, 2008) and 4.88 (as quoted by Mock et al., Physical Review B 96, 245205, 2017), so hole barriers are probably too low. So these values are this method's, and aren't known to be a real contact's.", "properties": {}}, "no_result": "1 of its 1 cells gave no result, as their electrons didn't reach self-consistency, their distances or energies were impossible, or their runs were lost.", "run_times": ["structure search with the learned potential PET-MAD (227 atoms): 1,208 s on 16 vCPUs (AMD EPYC)."]}